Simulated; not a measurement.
{"material": "amorphous SiO₂/largely crystalline HfO₂ with an oxide layer of 50% Pb and 50% Ti", "family": "dipole layers between amorphous silica and largely crystalline hafnia", "design": {"dopant": "Ti", "codopant": "Pb", "share": 50}, "added_cations_1e14_per_cm2": {"Pb": 3.63, "Ti": 3.63}, "method": "Learned potentials made this structure. NEP89 quenched the two films, and PET-MAD relaxed them, and then, with every mass set to 25 u, melted the middle of the stack at 5000 K, held it at 3200 K for 4.5 ps, cooled it to 1400 K in 9 ps and then to 100 K, and relaxed it. r²SCAN at 500 eV (PAW, Γ point, dipole correction) then relaxed it for up to 12 steps, towards 0.12 eV/Å. Atoms tagged 0 stayed where the potentials put them, and those tagged 2 moved as one body. The undoped stacks' and crystalline oxides' values were calculated beforehand in the DFT code, with the same PAW files. A threshold shift is the vacuum step of a blank, which is the same stack with a layer of HfO₂, less this stack's.", "check_against_measurements": "This method missed its check: for six elements, differences between mean shifts were 0.32 V off, where 0.25 was allowed and predicting no change gives 0.44. That supports a large change's direction, and not its size. The other quantities are unchecked. No measured shift was compared for Pb. Measured with Ti alone, in other stacks: about +0.25 V for 1 nm of its oxide (Maeng et al., Applied Physics Letters 96, 082905, 2010).", "limits": "There is no silicon channel, gate metal or fixed charge, and the layer was put at the interface by hand. The potentials have no explicit long-range electrostatics. PET-MAD's energies favour large dipoles more than r²SCAN's do, so it probably exaggerates differences between layers. The slab's free faces can set its gap. The melt's height is fixed by an assumed volume for each oxide, which the added thickness mostly repeats.", "note": "This is one small glass. Its step scatters from glass to glass by 0.6 to 1.2 V, depending on the layer, so only the mean of many is a prediction. A state's shares are as the DFT code divides it among the atoms, and another division would give other shares.", "zero_of_the_shifts": "The blank only adds HfO₂ to HfO₂, which should shift nothing, yet its vacuum step lies 0.26 ± 0.05 V from that of the stack with no layer, for an unknown cause. So the zero of these shifts is unsure by about that much, and those from the blank were mostly more negative than the measured ones.", "threshold_shift_of_all_cells_V": {"mean": -0.456, "standard_error": 0.061, "cells": 127, "mean_from_the_stack_with_no_layer": -0.196}, "r2SCAN": {"vacuum_step_hafnia_less_silica_eV": -2.735, "slab_gap_eV": 0.478, "highest_filled_state_shares": {"O": 0.95, "Si": 0.05, "Hf": 0.0, "Ti": 0.0, "Pb": 0.0}, "lowest_empty_state_shares": {"O": 0.21, "Si": 0.0, "Hf": 0.06, "Ti": 0.71, "Pb": 0.02}, "threshold_shift_V": 0.913, "largest_force_left_eV_per_angstrom": 0.048, "dopants": {"Pb": {"effective_coordination_number": 3.9, "oxygen_bond_angstrom": 2.382, "share_of_its_oxygens_on_Si": 0.12, "share_of_its_oxygens_on_Hf": 0.88}, "Ti": {"effective_coordination_number": 4.29, "oxygen_bond_angstrom": 1.852, "share_of_its_oxygens_on_Si": 0.5, "share_of_its_oxygens_on_Hf": 0.56}}, "Si_O_Si_bridges": 42, "oxygens_on_one_Si": 12, "O_O_bonds": 0}, "structure_from_the_learned_potentials": {"cell_angstrom": [10.5, 10.5, 29.0], "elements": "O O Si O O O O O O Si Si Si Si O O Si O Si O O O Si Si O O Si O O Si O O O O Si O Si Si O O Si O O O O O O O O Si O O O Si O O O O Si Si Si Si O Si Si O O O O O Si O O Hf O O Hf O Hf Hf O O O Hf Hf O O Hf O Hf O Hf O O O Hf O Hf O O O O O Hf O O O O O O O O O O O O O O O O Hf O O Hf Hf O O O Hf O O Hf Hf O O O Hf O O Hf Hf O Hf Hf Hf Ti Ti O O O Pb O O O O O O Ti Pb O Pb O Pb O Ti", "tags": "11001001010010001110111011101010100111100110100101100101011000010011101021212121212121112222221211111221222211121111211111121122221122221221212211111111111111111111", "positions_angstrom": [[0.069, 5.633, 9.403], [4.33, 8.363, 9.819], [0.344, 5.976, 6.138], [9.718, 9.804, 5.327], [4.714, 2.074, 10.236], [4.152, 6.838, 7.825], [7.251, 0.693, 5.211], [8.502, 6.792, 11.161], [0.529, 8.757, 7.445], [4.928, 1.207, 11.581], [0.458, 9.596, 8.817], [3.5, 6.407, 6.398], [4.446, 4.837, 12.221], [6.832, 5.11, 6.688], [0.654, 3.058, 7.87], [5.507, 4.121, 6.556], [6.915, 10.204, 9.712], [7.691, 0.122, 11.055], [8.003, 5.955, 8.949], [6.113, 8.684, 7.831], [1.611, 3.627, 10.319], [5.444, 3.428, 9.66], [9.296, 6.753, 9.67], [4.323, 5.068, 5.941], [8.279, 9.433, 11.968], [1.432, 8.744, 11.609], [3.017, 4.128, 12.472], [5.189, 3.599, 8.065], [0.362, 3.964, 9.316], [5.562, 2.706, 5.684], [0.454, 4.702, 12.468], [8.28, 10.356, 7.414], [4.691, 2.022, 12.944], [6.818, 10.139, 8.097], [4.544, 0.043, 5.294], [0.907, 0.827, 13.438], [1.574, 3.623, 11.941], [4.16, 10.34, 11.483], [9.677, 8.319, 9.405], [5.759, 1.071, 5.848], [3.595, 9.379, 7.445], [4.198, 6.327, 12.822], [7.022, 3.178, 9.914], [9.48, 6.137, 7.068], [1.372, 2.158, 12.613], [8.721, 3.647, 7.418], [3.735, 7.748, 5.436], [1.477, 9.136, 10.054], [0.486, 8.895, 5.811], [7.922, 3.145, 12.386], [5.796, 8.237, 11.932], [1.92, 6.02, 6.616], [4.563, 8.34, 8.249], [8.767, 1.252, 10.758], [1.916, 9.595, 5.366], [4.927, 4.636, 10.673], [0.292, 7.362, 5.242], [4.356, 8.739, 11.358], [8.32, 2.825, 10.836], [8.717, 0.44, 5.943], [3.476, 9.358, 5.817], [0.119, 4.393, 5.659], [10.071, 3.192, 6.653], [0.224, 6.218, 13.019], [9.642, 1.796, 5.941], [0.574, 0.648, 8.441], [2.95, 8.306, 12.096], [9.573, 3.512, 10.176], [5.626, 4.397, 13.268], [8.234, 5.179, 7.555], [6.527, 0.889, 11.955], [5.866, 0.78, 7.444], [6.711, 5.887, 22.262], [6.58, 5.685, 20.097], [4.962, 7.001, 21.971], [8.33, 6.686, 15.512], [6.71, 4.514, 23.735], [5.169, 4.268, 19.665], [1.463, 3.224, 23.363], [4.833, 8.241, 17.956], [3.213, 4.514, 23.733], [3.717, 5.37, 15.447], [8.462, 8.474, 23.358], [3.293, 6.958, 18.471], [1.464, 9.729, 21.776], [8.471, 6.158, 18.384], [6.642, 6.916, 18.328], [7.401, 8.064, 16.784], [3.211, 5.887, 22.26], [3.211, 9.764, 23.734], [10.212, 0.641, 22.258], [10.212, 4.517, 23.735], [3.212, 2.074, 23.789], [6.712, 7.323, 23.787], [1.415, 9.599, 19.562], [1.463, 4.478, 21.779], [10.424, 6.732, 18.233], [0.037, 5.539, 19.973], [1.418, 6.357, 14.168], [3.17, 8.384, 19.898], [4.96, 0.65, 18.231], [8.46, 4.479, 21.78], [8.462, 3.223, 23.362], [7.264, 7.956, 14.209], [10.212, 2.075, 23.786], [3.211, 7.323, 23.785], [4.962, 1.752, 21.972], [10.212, 7.326, 23.786], [6.385, 2.687, 15.149], [5.969, 3.263, 17.866], [9.987, 8.505, 19.196], [8.46, 9.728, 21.774], [4.919, 5.624, 18.022], [10.277, 0.332, 20.137], [1.264, 2.838, 18.433], [1.628, 8.074, 17.876], [8.461, 7.003, 21.971], [3.293, 5.674, 20.101], [3.23, 8.25, 15.314], [3.004, 1.761, 18.27], [3.094, 0.405, 20.042], [6.599, 0.34, 20.191], [1.671, 9.454, 16.045], [6.711, 0.638, 22.262], [1.848, 0.446, 14.745], [6.862, 5.461, 16.039], [10.211, 9.767, 23.728], [1.463, 8.474, 23.358], [4.961, 9.725, 21.777], [1.463, 1.755, 21.972], [8.497, 9.852, 19.647], [1.722, 4.307, 19.676], [4.963, 4.476, 21.777], [6.713, 2.073, 23.788], [6.712, 9.764, 23.733], [4.962, 8.471, 23.361], [1.858, 0.104, 17.749], [8.462, 1.754, 21.971], [3.211, 0.638, 22.263], [5.338, 4.131, 16.139], [1.461, 7.003, 21.97], [4.912, 9.581, 19.627], [10.211, 5.889, 22.263], [4.963, 3.222, 23.36], [7.562, 7.81, 12.333], [3.178, 6.69, 14.289], [9.927, 1.147, 13.994], [0.927, 10.002, 12.495], [3.475, 3.118, 19.71], [1.704, 4.11, 16.029], [8.061, 0.767, 18.202], [6.834, 8.488, 19.563], [0.554, 7.41, 11.96], [10.071, 6.231, 16.373], [1.781, 5.518, 17.989], [6.568, 2.85, 20.137], [6.527, 1.622, 18.717], [8.709, 10.473, 15.218], [3.575, 2.946, 16.732], [8.572, 4.062, 19.525], [9.266, 6.436, 13.691], [5.708, 9.074, 15.625], [10.307, 9.107, 15.766], [6.38, 2.743, 13.356]]}, "structure_after_r2SCAN": {"cell_angstrom": [10.5, 10.5, 29.0], "elements": "O O Si O O O O O O Si Si Si Si O O Si O Si O O O Si Si O O Si O O Si O O O O Si O Si Si O O Si O O O O O O O O Si O O O Si O O O O Si Si Si Si O Si Si O O O O O Si O O Hf O O Hf O Hf Hf O O O Hf Hf O O Hf O Hf O Hf O O O Hf O Hf O O O O O Hf O O O O O O O O O O O O O O O O Hf O O Hf Hf O O O Hf O O Hf Hf O O O Hf O O Hf Hf O Hf Hf Hf Ti Ti O O O Pb O O O O O O Ti Pb O Pb O Pb O Ti", "tags": "11001001010010001110111011101010100111100110100101100101011000010011101021212121212121112222221211111221222211121111211111121122221122221221212211111111111111111111", "positions_angstrom": [[0.112, 5.644, 9.381], [4.397, 8.376, 9.83], [0.344, 5.976, 6.138], [9.718, 9.804, 5.327], [4.854, 2.014, 10.145], [4.152, 6.838, 7.825], [7.251, 0.693, 5.211], [8.561, 6.778, 11.15], [0.529, 8.757, 7.445], [4.978, 1.213, 11.529], [0.458, 9.596, 8.817], [3.5, 6.407, 6.398], [4.788, 4.792, 12.199], [6.832, 5.11, 6.688], [0.654, 3.058, 7.87], [5.507, 4.121, 6.556], [6.948, 10.18, 9.715], [7.77, 0.097, 11.024], [8.03, 5.932, 8.966], [6.113, 8.684, 7.831], [1.866, 3.754, 10.114], [5.644, 3.323, 9.582], [9.339, 6.749, 9.643], [4.323, 5.068, 5.941], [8.384, 9.464, 11.992], [1.512, 8.706, 11.523], [3.286, 4.226, 12.341], [5.189, 3.599, 8.065], [0.49, 3.998, 9.254], [5.562, 2.706, 5.684], [0.77, 4.598, 12.34], [8.28, 10.356, 7.414], [4.801, 2.11, 12.84], [6.818, 10.139, 8.097], [4.544, 0.043, 5.294], [1.312, 0.88, 13.21], [1.912, 3.62, 11.719], [4.089, 10.411, 11.472], [9.687, 8.325, 9.423], [5.759, 1.071, 5.848], [3.595, 9.379, 7.445], [4.683, 6.354, 12.577], [7.227, 3.0, 9.678], [9.48, 6.137, 7.068], [1.818, 2.092, 12.25], [8.721, 3.647, 7.418], [3.735, 7.748, 5.436], [1.563, 9.076, 9.981], [0.486, 8.895, 5.811], [8.021, 3.165, 12.2], [5.826, 8.522, 11.997], [1.92, 6.02, 6.616], [4.563, 8.34, 8.249], [8.88, 1.187, 10.734], [1.916, 9.595, 5.366], [5.371, 4.491, 10.724], [0.292, 7.362, 5.242], [4.388, 8.827, 11.339], [8.483, 2.764, 10.687], [8.717, 0.44, 5.943], [3.476, 9.358, 5.817], [0.119, 4.393, 5.659], [10.071, 3.192, 6.653], [0.538, 6.112, 12.865], [9.642, 1.796, 5.941], [0.574, 0.648, 8.441], [3.033, 8.251, 12.091], [9.794, 3.46, 10.189], [5.776, 4.32, 13.457], [8.234, 5.179, 7.555], [6.588, 0.864, 11.924], [5.866, 0.78, 7.444], [7.249, 5.843, 21.792], [7.127, 5.623, 19.623], [5.5, 6.957, 21.501], [8.822, 6.61, 15.329], [7.248, 4.47, 23.264], [5.685, 4.208, 19.208], [2.002, 3.18, 22.892], [5.363, 8.195, 17.497], [3.751, 4.471, 23.262], [4.074, 5.551, 15.198], [9.001, 8.43, 22.888], [3.792, 6.924, 18.009], [2.003, 9.685, 21.305], [8.991, 6.194, 17.918], [7.116, 6.867, 17.892], [7.961, 8.133, 16.473], [3.749, 5.843, 21.789], [3.75, 9.72, 23.264], [10.75, 0.597, 21.788], [10.75, 4.473, 23.264], [3.75, 2.03, 23.318], [7.25, 7.28, 23.316], [1.938, 9.589, 19.114], [2.002, 4.434, 21.308], [10.96, 6.707, 17.863], [0.535, 5.495, 19.563], [1.807, 6.365, 13.905], [3.709, 8.357, 19.433], [5.47, 0.606, 17.759], [8.998, 4.435, 21.309], [9.001, 3.179, 22.891], [7.533, 7.672, 13.984], [10.75, 2.031, 23.316], [3.749, 7.279, 23.314], [5.5, 1.708, 21.501], [10.75, 7.282, 23.316], [6.816, 2.547, 14.954], [6.418, 3.237, 17.448], [10.51, 8.487, 18.789], [8.999, 9.684, 21.304], [5.374, 5.574, 17.609], [10.783, 0.31, 19.673], [1.76, 2.791, 18.025], [2.117, 8.066, 17.462], [9.0, 6.959, 21.5], [3.808, 5.65, 19.66], [3.679, 8.331, 14.991], [3.505, 1.765, 17.789], [3.622, 0.385, 19.59], [7.136, 0.327, 19.711], [2.088, 9.455, 15.658], [7.25, 0.594, 21.791], [2.36, 0.456, 14.403], [7.298, 5.48, 15.891], [10.75, 9.723, 23.257], [2.001, 8.43, 22.888], [5.5, 9.681, 21.307], [2.002, 1.711, 21.501], [9.004, 9.812, 19.152], [2.244, 4.267, 19.23], [5.501, 4.432, 21.306], [7.251, 2.03, 23.317], [7.251, 9.721, 23.263], [5.501, 8.427, 22.89], [2.349, 0.105, 17.33], [9.0, 1.71, 21.5], [3.75, 0.594, 21.792], [5.708, 4.186, 15.714], [2.0, 6.96, 21.499], [5.446, 9.55, 19.163], [10.749, 5.845, 21.792], [5.501, 3.178, 22.89], [7.553, 7.838, 12.182], [3.551, 6.812, 13.958], [10.467, 1.402, 13.939], [1.022, 9.978, 12.407], [3.988, 3.086, 19.249], [2.067, 4.212, 15.549], [8.549, 0.698, 17.673], [7.321, 8.456, 19.15], [0.66, 7.356, 11.832], [10.662, 6.124, 16.038], [2.284, 5.492, 17.59], [7.112, 2.805, 19.676], [7.037, 1.599, 18.215], [9.137, 10.498, 14.766], [4.037, 2.989, 16.288], [9.078, 4.031, 19.025], [9.628, 6.138, 13.593], [6.192, 9.112, 15.322], [10.722, 9.104, 15.386], [6.597, 2.624, 13.218]]}, "run_times": ["melt and quench of 2 cells with the learned potential PET-MAD, 64 runs (164 atoms): 3,334 to 6,077 s each on 4 vCPUs (AMD EPYC).", "r²SCAN relaxation, 127 runs (164 atoms): 115 to 1,108 s each on 16 vCPUs (AMD EPYC, Intel Xeon).", "HSE06 single point, 4 runs (164 atoms): 477 to 693 s each on 16 vCPUs (AMD EPYC)."]}